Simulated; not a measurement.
{"formula": "La2MgIr3Al4", "space_group": "P-4m2", "property": "plasma frequency and Fermi velocity", "method": {"name": "r²SCAN", "program": "The DFT code and BoltzTraP2 26.3.1", "known_error": "In our tests on 28 metals, its plasma frequencies missed the measured ones by 13% in the median and were mostly too high, most of all in the magnets Fe and FeSn, at 1.7 and 2.6 times the measured."}, "notes": ["BoltzTraP2 interpolated the bands from 270 irreducible k-points. The sums over the Fermi surface are at 300 K, without spin–orbit coupling. The plasma frequency is Drude's, unscreened. All electrons are taken to have one mean free path λ, which isn't calculated. Correlations that make electrons heavier are left out."], "structure": {"cell": {"a": 4.192, "c": 11.202}, "sites": [["La", "2g", 0, 0.5, 0.2642], ["Mg", "1a", 0, 0, 0], ["Ir", "1b", 0.5, 0.5, 0], ["Ir", "2g", 0, 0.5, 0.6297], ["Al", "1c", 0.5, 0.5, 0.5], ["Al", "1d", 0, 0, 0.5], ["Al", "2g", 0, 0.5, 0.8603]], "relaxed_in": "r²SCAN", "starting_structure": "a calculated one from the Alexandria database"}, "values": {"plasma_frequency_eV": 3.67, "rms_fermi_velocity_1e5_m_per_s": 3.67, "resistivity_times_mean_free_path_1e-16_ohm_m2": 14.4, "lowest_plasma_frequency_eV": 2.07, "highest_plasma_frequency_eV": 4.25, "resistivity_times_mean_free_path_along_best_axis_1e-16_ohm_m2": 11.1, "resistivity_times_mean_free_path_along_worst_axis_1e-16_ohm_m2": 36.3}, "ground_state": {"method": "r²SCAN", "program": "dft", "energy_above_hull_meV_per_atom": 96, "magnetic_order": "none"}, "notes_on_the_results": {"notes": ["The plasma frequency is 4.25 eV in the ab plane and 2.07 along c, with a root mean square of 3.67. On their own k-mesh, these sums have 0.75 states per eV and atom at the Fermi level.", "The resistivity times λ is 11.1 × 10⁻¹⁶ Ω m² in the ab plane and 36.3 along c, with a harmonic mean of 14.4."]}, "run_times": {"this_property": ["r²SCAN single point with band energies (10 atoms, 256 k-points, bands at 50 k-points): 25 s on 4 vCPUs (Intel Xeon).", "r²SCAN single point with band energies, 4 runs (10 atoms, 256 k-points): from 10 s (bands at 105 k-points) to 23 s (bands at 320 k-points) on 16 vCPUs, summing to 63 s.", "BoltzTraP2, band interpolation and Boltzmann transport, 3 runs (10 atoms, 9 bands): from 4 s (105 irreducible k-points) to 6 s (270 irreducible k-points) on 4 vCPUs (AMD EPYC), summing to 15 s.", "Together these used 19 vCPU-minutes."]}}